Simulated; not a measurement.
{"formula": "TmAuGe", "space_group": "P6_3mc", "property": "Seebeck coefficient against doping and temperature", "of": {"carriers": "electrons"}, "method": {"name": "Boltzmann equation at a constant relaxation time, on HSE06's bands without spin–orbit coupling, as our own script fitted them to its levels and r²SCAN's", "program": "Our DFT code and BoltzTraP2 26.3.1", "known_error": "In our tests on five undoped semimetals at 300 K, it had the wrong sign in two, and missed the measured coefficients by 8 to 79 μV/K, while it gave another, Fe₂VAl, a false gap of about 1 eV. In later tests with our DFT code on ScAs and WSi₂, whose bands overlap by over 1 eV, it had the right signs, and missed their small coefficients by up to 7 μV/K. Our only test on a doped crystal whose bands overlap by over 0.1 eV in r²SCAN was Cu₃SbSe₄, which is really a semiconductor, and there it missed measured coefficients by up to 370 μV/K. Those tests were with spin–orbit coupling."}, "notes": ["BoltzTraP2 interpolated the bands from 757 k-points that symmetry leaves distinct, and misses further points near the edges by about 3 meV.", "Each mass is that of one parabolic band with as many electrons and the same conductivity or Seebeck coefficient. Those are of the electrons alone, and count the undoped crystal's own among them.", "The values without an axis are for grains of all orientations side by side.", "While one sign of carrier conducts, the coefficient depends on how the relaxation time changes with energy, and not on its length. The second set of values has scattering in proportion to the density of states, which in doped crystals missed measurements by more, nearly always falling short, and sometimes had the wrong sign. Among undoped semimetals it had the measured sign in CoSi, NbP, NbAs, TaAs and ScAs, but on r²SCAN's bands not in Fe₂VAl.", "Doping only moves the Fermi level in the static crystal's bands, which is crude at 10²¹ per cm³. Phonon drag and polarons are left out, and whether the crystal can be so doped or so heated isn't calculated.", "The remaining notes are on the crystal's structure and ground state.", "Tm is calculated as trivalent, with its 4f electrons held in the core, so their moment and levels are left out. Its PAW file is pslibrary's, regenerated with an added f projector that was set by agreement with VASP.", "The ground state's values with spin–orbit coupling are our DFT code's without it, plus the changes that VASP finds in r²SCAN, since our DFT code can't add it with our PAW files that hold 4f electrons in the core."], "caution": "Some of these results are doubtful; see the notes after them.", "structure": {"cell": {"a": 4.401, "c": 7.199}, "sites": [["Tm", "2a", 0, 0, 0], ["Au", "2b", "1/3", "2/3", 0.2031], ["Ge", "2b", "1/3", "2/3", 0.7941]], "relaxed_in": "r²SCAN", "starting_structure": "a calculated one from the Materials Project"}, "values": {"seebeck_coefficient_microvolt_per_K": null}, "ground_state": {"method": "r²SCAN", "program": "our DFT code", "energy_above_hull_meV_per_atom": 0, "magnetic_order_without_4f_moments": "none"}, "notes_on_the_results": {"notes": ["The fit to HSE06's levels misses by more than our check allows. So the figures are only a guide, and aren't counted as this crystal's values.", "The bands are r²SCAN's, corrected by a fit to HSE06's own levels at 98 k-points. Near the edges the fit misses a point that is left out of it by about 34 meV, on average.", "The bands have an overlap of 0.62 eV, against an overlap of 0.47 eV in r²SCAN. A narrow gap or an overlap can change much with the method, and these results with it. The 4f electrons of Tm are held in the core. That leaves out their moments, which would scatter the carriers, and their levels, which may lie in the gap and trap them.", "Within 0.3 eV of their bottom, the conduction bands have minima at M (3 valleys) and at a point near k = (0, 0, 0.25) (2 valleys, 0.07 eV higher). Here k is in the reciprocal axes of the conventional cell. Near the conduction band's bottom the fit misses one of HSE06's own levels by 26 meV, so a valley there may be only the fit's, and the electrons' masses and coefficients may be well off. Valleys with a barrier of under 15 meV between them count as one.", "These bands leave out spin–orbit coupling, which our DFT code can't give with the PAW files that we made to hold 4f in the core. It would change the coefficient wherever it splits or moves a band's edge. In VASP's r²SCAN, the bands have an overlap of 0.44 eV with it, and an overlap of 0.46 eV without.", "If the real crystal has a gap, even HSE06 may leave it too narrow or closed, since the structure was relaxed without one, which can move the bonds that set it.", "The undoped crystal's own electrons and holes change the coefficient by 10 μV/K or more up to 10²¹ per cm³ at 300 K, up to 10²¹ at 600 K and up to 10²¹ at 900 K, and the second set's often at heavier doping and lower temperature too. Those values hang on the overlap, and on giving electrons and holes the same relaxation time.", "The undoped values hang on the overlap, and the coefficient above all on the assumption that electrons and holes have the same relaxation time. At 300, 600 and 900 K the two sets disagree even in its sign, so the bands alone don't settle it.", "The highest power factor is sought among the dopings of 10¹⁷ to 10²¹ per cm³ that give the coefficient the carriers' own sign, and leave the Fermi level within 0.5 eV of the overlap. At 300, 600 and 900 K it is still rising at one of those limits. At 300, 600 and 900 K its coefficient is under 100 μV/K in size, so the carriers' own conduction of heat would leave a poor thermoelectric.", "The remaining notes are on the crystal's structure and ground state.", "Learned potentials relaxed some other structures of this formula and put them higher, and DFT didn't calculate them, so one may still be lower."]}, "run_times": {"this_property": ["Our DFT code, r²SCAN single point with band energies, 8 runs (6 atoms, 600 k-points): from 14 s (bands at 21 k-points) to 33 s (bands at 209 k-points) on 4 vCPUs (Intel Xeon), summing to 2.7 min.", "Gaussian-process model of a hybrid's correction to the bands, 5 runs: 2 to 3 s each on 4 vCPUs, summing to 12 s.", "Our DFT code, HSE06 single point with band energies, 4 runs (6 atoms, 75 k-points, light settings): from 1.9 min (bands at 20 k-points) to 2.9 min (bands at 28 k-points) on 16 vCPUs (AMD EPYC), summing to 9.4 min.", "BoltzTraP2, band interpolation and Boltzmann transport (6 atoms, 10 bands, 757 irreducible k-points): 49 s on 4 vCPUs (Intel Xeon).", "BoltzTraP2, band interpolation and search for valleys (6 atoms, 10 bands, 757 irreducible k-points): 50 s on 4 vCPUs (AMD EPYC).", "Together these used 2.8 vCPU-hours."]}}